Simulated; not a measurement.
{"formula": "CoNiB", "space_group": "I4/mcm", "property": "random alloy", "of": {"alloy": "(Co1-xNix)2B", "x": 0.5}, "method": {"name": "r²SCAN on a special quasirandom cell of 48 atoms, at 0 K and without the entropy of mixing", "program": "The DFT code, and icet 4.0 for the arrangement", "known_error": "We have no test on such alloys, and in our tests on eight alloys of two metals, the mixing energy missed the measured or fitted one by 17 meV per atom on average, and by 48 in Cu–Au."}, "notes": ["In our tests on metals, r²SCAN made strong magnets' moments 14% too large on average, and gave moments to many that have no magnetic order, which can also shift a mixing energy.", "r²SCAN puts the magnetic metals Cr, Fe and Co too low in energy beside many of their compounds, so one that has been made can seem unstable, most of all where that element is among its competing phases. In our tests, the formation energies of CoSb, Co₂P, Zr₂Co, HfCo₂, FeGe, FeSi and Cr₃Si lay about 0.1 to 0.2 eV per atom above measured ones, but those of Pt's alloys with Cr or Fe (CrPt₃, FePt, FePt₃ and Fe₃Pt) lay about as far below."], "values": {"mixing_energy_meV_per_atom": 24.8, "interaction_parameter_eV_per_shared_site": 0.149, "formation_energy_eV_per_atom": -0.21, "net_spin_moment_μB_per_atom": 0.5, "mean_sizes_of_spin_moments_in_atomic_spheres_μB": {"Ni": 0.22, "Co": 1.42}, "density_g_per_cm3": 8.28, "volume_Å3_per_atom": 8.59, "volume_above_vegards_law_percent": 0.3}, "structure": {"cell": {"a": 4.957, "c": 4.193}, "sites": [[{"Co": 0.5, "Ni": 0.5}, "8h", 0.1676, 0.6676, 0], ["B", "4a", 0, 0, 0.25]], "relaxed_in": "r²SCAN", "starting_structure": "one between the relaxed Co2B and Ni2B, both begun in the structure of Co2B, which is a measured one from the Crystallography Open Database"}, "ground_state": {"method": "r²SCAN", "program": "dft", "energy_above_hull_meV_per_atom": 29}, "notes_on_the_results": {"notes": ["Among measured and predicted phases the hull is of Ni2B (I4/mcm), CoB (Pnma) and Co, and lies 4 meV per atom below the end members in this structure, from which the mixing energy is taken.", "The mixing energy takes the end members on the cell's own k-points, and would be 24.8 meV per atom with them on their usual meshes. In our tests on small cells of metals, the k-points left errors of up to 4 meV per atom in the mixing energy.", "The cell's spins were started in the ferromagnetic order that was found for Co2B. No other start was tried, so a lower state may exist, and a real alloy's spins may be disordered. The mixing energy is taken from each end member's own lowest state, which for Ni2B has no moments.", "The structure is the supercell's average, in Co2B's symmetry, and the atoms lie up to 0.07 Å from its sites. A learned potential took the relaxation's first steps, and DFT finished it.", "The formation energy is relative to ferromagnetic fcc Ni, ferromagnetic fcc Co (lower in r²SCAN than its usual form) and α-rhombohedral B.", "Another structure of this formula, one from Alexandria in space group Fmmm, lies 9 meV per atom below the crystal. That structure has a formation energy of −0.220 eV per atom and 8.6 Å³ per atom, and is listed with 6 atoms in its primitive cell. On its own mesh of k-points, that structure's gap is zero in r²SCAN."]}, "run_times": {"this_property": ["r²SCAN single point, 13 runs: from 7 s (6 atoms, 864 k-points, light settings) to 22 s (6 atoms, 12×12×12 k-mesh, spin-polarised) on 4 vCPUs, summing to 3.3 min.", "r²SCAN relaxation, 5 runs (spin-polarised): from 14 s (6 atoms, 9×9×9 k-mesh, 6 steps) to 39 s (24 atoms, 192 k-points, 7 steps) on 4 vCPUs (Intel Xeon), summing to 2.5 min.", "r²SCAN relaxation (12 atoms, 405 k-points, spin-polarised, 10 steps): 25 s on 16 vCPUs (AMD EPYC).", "r²SCAN single point (6 atoms, 864 k-points, spin-polarised, light settings): 5.1 min on 4 vCPUs (Intel Xeon Platinum 8488C).", "r²SCAN single point with band energies (6 atoms, 12×12×12 k-mesh, bands at 349 k-points, spin-polarised): 74 s on 4 vCPUs (AMD EPYC 7R43).", "The learned potential PET-OMat, first guess at the structure, which DFT may not use (6 atoms): 10 s on 4 vCPUs (AMD EPYC).", "r²SCAN single point, 12 runs: from 6 s (6 atoms, 864 k-points, light settings) to 17 s (6 atoms, 864 k-points, spin-polarised, light settings) on 4 vCPUs (AMD EPYC), summing to 2.0 min.", "r²SCAN single point (48 atoms, 6×6×6 k-mesh, spin-polarised): 5.7 min on 16 vCPUs (AMD EPYC).", "r²SCAN relaxation (6 atoms, 9×9×9 k-mesh, 9 steps): 11 s on 4 vCPUs (AMD EPYC).", "r²SCAN relaxation (48 atoms, 5×5×5 k-mesh, spin-polarised, 7 steps): 7.3 min on 16 vCPUs (AMD EPYC).", "r²SCAN single point with band energies (6 atoms, 864 k-points, bands at 349 k-points): 12 s on 4 vCPUs (AMD EPYC).", "The learned potential PET-OMat, relaxations of the shaken end members, with the choice of their supercell (48 atoms): 24 s on 4 vCPUs (AMD EPYC).", "icet and the learned potential PET-OMat, search for a special quasirandom structure, and its relaxation to start DFT from (48 atoms): 19 s on 4 vCPUs (AMD EPYC).", "Together these used 4.6 vCPU-hours.", "Its runs, timed or not, include those on its pure end members."]}}